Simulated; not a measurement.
{"formula": "Cs2Hg3Sn2S8", "space_group": "P-1", "property": "refractive index and optical absorption", "method": {"name": "r²SCAN+rVV10 by independent particles, moved to HSE06's gap, without excitons, local fields, phonons or spin–orbit coupling", "program": "dft", "known_error": "In our tests on 54 crystals with direct gaps over 1.2 eV, it missed the refractive index measured below the gap by 3% on average, while Abbe numbers were about a quarter too high, and absorption near the edge was often only half the measured."}, "notes": ["If p, d or f levels of Hg form a band edge, spin–orbit coupling mixes them, which can brighten a weak or forbidden transition, though not one that parity forbids, and can shrink the spread between polarisations.", "The onsets share the error of HSE06's gap. In our tests on 150 semiconductors to which it gave 1 to 4 eV, HSE06 missed the measured gap by 0.3 eV on average, and was up to about 1 eV too narrow in ionic ones.", "The remaining notes are on the crystal's structure and ground state.", "The gap in r²SCAN+rVV10 is typically 20 to 30% too narrow, by our tests."], "values": {"refractive_index_at_long_wavelengths": 2.3, "electronic_permittivity": 5.3, "refractive_index_at_589_nm": 2.45, "refractive_index_at_589_nm_by_polarisation": {"at 34° from c": 2.38, "at 43° from a": 2.45, "at 44° from b": 2.52}, "birefringence_at_long_wavelengths": 0.107, "birefringence_at_589_nm": 0.141, "abbe_number": null, "onset_of_direct_absorption_at_1_per_μm_eV": 2.86, "onset_above_band_gap_eV": 0.23, "onset_of_direct_absorption_at_10_per_μm_eV": 3.44, "direct_absorption_at_589_nm_per_μm": 0, "efficiency_of_an_ideal_solar_cell_0.5_μm_thick_by_direct_absorption_percent": 5.7}, "structure": {"cell": {"a": 6.818, "b": 7.895, "c": 9.124, "alpha": 107.66, "beta": 92.71, "gamma": 109.44}, "sites": [["Cs", "2i", 0.3877, 0.5423, 0.7524], ["Hg", "1a", 0, 0, 0], ["Hg", "2i", 0.1652, 0.9135, 0.622], ["Sn", "2i", 0.2432, 0.8328, 0.2379], ["S", "2i", -0.0068, 0.6987, -0.0036], ["S", "2i", 0.1662, 0.6364, 0.3982], ["S", "2i", 0.2272, 0.1362, 0.3842], ["S", "2i", 0.4245, 0.1385, 0.8507]], "relaxed_in": "r²SCAN+rVV10", "starting_structure": "a calculated one from the Materials Project"}, "ground_state": {"method": "r²SCAN+rVV10", "program": "dft", "energy_above_hull_meV_per_atom": 0, "magnetic_order": "none"}, "notes_on_the_results": {"notes": ["Every transition is moved up by 0.67 eV, which makes the least direct gap 2.72 eV, as in HSE06. The band gap in HSE06 is 2.63 eV, and without phonons nothing is absorbed between the two.", "The transition across r²SCAN+rVV10's least direct gap, at Γ, is forbidden or nearly so: its Kane energy 2|p|²/m is under 0.01 eV. The first transition at that point whose mean Kane energy is 1 eV or more lies 0.09 eV higher.", "Some polarisation reaches 1 per μm at 2.81 eV, and at 3.13 eV all of them do, a spread of 0.31 eV. The first polarisation lies at 4° from a and the last at 26° from c, 87° apart.", "Up to 10 eV, the mean ε₂, smoothed, has peaks of 6.8 at 4.7 eV and 6.5 at 6.5 eV.", "The mean index rises by 0.1394 from 656 to 486 nm, for an Abbe number of 10.4, which doesn't count, since the crystal absorbs at or near those wavelengths.", "Sunlight (AM1.5G) offers 4.7 mA/cm² above the band gap of 2.63 eV, of which a film 500 nm thick on a mirror, with no reflection at its front, absorbs 2.7 by direct transitions. With only the radiative loss of a perfect absorber with that gap, a film's efficiency would be 5.7%."]}, "run_times": {"this_property": ["HSE06 single point with band energies (15 atoms, 24 k-points, bands at 4 k-points): 24 s on 32 vCPUs (AMD EPYC).", "r²SCAN+rVV10 single point with independent-particle optics, 2 runs (15 atoms, 48 k-points): 20 s (1 k-point for the optics, 28 empty bands) and 5.8 min (77 empty bands) on 16 vCPUs (AMD EPYC).", "Together these used 1.9 vCPU-hours."]}}